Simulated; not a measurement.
{"formula": "Nd3TaO7", "space_group": "Cmcm", "property": "orbital make-up of the electronic states", "method": {"name": "r²SCAN, with Löwdin's projections of the states", "program": "our DFT code", "known_error": "In our tests on 61 crystals, our DFT code and VASP agreed within 0.05 eV on a centre and 1 point on a share nine times in ten, but another choice of orbitals often changes a share by 10 to 60% of itself, and typically moves a centre by 0.1 eV, or by 0.3 for an early metal's d and 0.7 for a metal's p."}, "notes": ["Our DFT code projects the states on free atoms' orbitals, made orthogonal by Löwdin's method, and our own script averages over energy, so counts and shares are approximate.", "A shell's centre is the mean energy of the middle 80% of its filled states, over all its element's atoms, and its marks are the means around their 10% and 90% points. Its count includes its share of the bonds, so a formally empty shell has one too.", "What a shell has below the lowest energy that is counted, as in the 2s bands of N, O and F, is left out, so its count can be short.", "Energies are from the valence-band top, and states are counted down to −12 eV. A shell may have gaps between its marks, so its centre is a mean and needn't be a level. Weight in a distant band can pull a mark far out, and the centre too.", "The shares of the highest filled and the lowest empty state are means over any states that are degenerate with them. Those within 0.3 eV can differ, since a flatter band nearby can outweigh that state.", "The rest of the states lies in shells that aren't named, such as most elements' outer s, or in no orbital, as between the atoms. Most metals' empty p shells aren't projected on, so their neighbours' counts and shares take in part of that weight.", "The d shell of Nd is wide enough to take in part of the neighbours' states, so its weight in the filled states can be too high.", "These states are calculated without spin–orbit coupling, which would split Ta 5d.", "The remaining notes are on the crystal's structure and ground state.", "Nd is calculated as trivalent, with its 4f electrons held in the core, so their moment and levels are left out. Its PAW file is pslibrary's, regenerated with an added f projector that was set by agreement with VASP.", "The gap in r²SCAN is usually too narrow, but the 4f levels that are left out, above all Pr's and Tb's, can really lie inside a wide gap, and make the real one narrower still.", "The ground state's values with spin–orbit coupling are our DFT code's without it, plus the changes that VASP finds in r²SCAN, since our DFT code can't add it with our PAW files that hold 4f electrons in the core."], "caution": "The crystal's structure or ground state is in some doubt; see the notes after the results.", "values": {"filled_shells": {"Nd 5d": {"electrons_per_atom": 1.2, "centre_eV": -2.33, "lower_mark_eV": -3.8, "upper_mark_eV": -1.0}, "Ta 5d": {"electrons_per_atom": 2.3, "centre_eV": -3.74, "lower_mark_eV": -4.9, "upper_mark_eV": -2.1}, "O 2p": {"electrons_per_atom": 4.9, "centre_eV": -1.92, "lower_mark_eV": -3.9, "upper_mark_eV": -0.6}}, "shares_within_0.3_eV_of_the_valence_band_top_percent": {"O 2p": 94, "Nd 5d": 2, "the rest": 4}, "shares_within_0.3_eV_of_the_conduction_band_bottom_percent": {"Ta 5d": 70, "O 2p": 19, "Nd 5d": 9, "the rest": 2}, "shares_of_the_highest_filled_state_percent": {"O 2p": 96, "Nd 5d": 1, "the rest": 3}, "shares_of_the_lowest_empty_state_percent": {"Ta 5d": 71, "O 2p": 19, "Nd 5d": 9, "the rest": 1}}, "structure": {"cell": {"a": 10.979, "b": 7.499, "c": 7.671}, "sites": [["Nd", "4a", 0, 0, 0], ["Nd", "8g", 0.2262, 0.2969, 0.25], ["Ta", "4b", 0, 0.5, 0], ["O", "4c", 0, 0.4307, 0.25], ["O", "8g", 0.131, 0.0235, 0.25], ["O", "16h", 0.1259, 0.3133, 0.5351]], "relaxed_in": "r²SCAN", "starting_structure": "a calculated one from the Materials Project"}, "ground_state": {"method": "r²SCAN", "program": "our DFT code", "energy_above_hull_meV_per_atom": 7, "magnetic_order_without_4f_moments": "none"}, "notes_on_the_results": {"notes": ["The remaining notes are on the crystal's structure and ground state.", "The crystal lies 7 meV per atom above another structure of this formula, in space group Pnma."]}, "run_times": {"this_property": ["Our DFT code, r²SCAN single point with density of states (22 atoms, 4×4×4 k-mesh, 648-point k-mesh for the density of states): 39 s on 16 vCPUs (AMD EPYC)."]}}